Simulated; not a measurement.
{"formula": "Ba2SrCaRh", "space_group": "P4/mmm", "property": "relaxed structure and formation energy", "method": {"name": "r²SCAN", "program": "dft", "known_error": "On alloys and other crystals with few anions or none in our tests, it missed measured formation enthalpies by 0.05 eV per atom and volumes by 1.5% on average. Its competing phases and elements may have used any of our builds. Put on one zero, their energies agreed within 0.13 meV per atom in nine of ten, but about one magnetic run in fifty ended in another state."}, "notes": ["A learned potential took the relaxation's first steps, and DFT finished it. No distortion of lower symmetry was looked for, except any that an order of spins or orbitals brings, so the crystal may be unstable against one.", "The hull is built from a list of measured and predicted phases of these elements, in the same method. Most of those were relaxed by a learned potential and then loosely by DFT, which in a few left the potential's cell as it was.", "In our tests the cohesive energies of 22 transition metals missed by 0.4 eV per atom on average, and a compound carries its elements' errors in proportion.", "The states at the Fermi level are averaged over about 0.1 eV.", "The formation energy is relative to bcc Ba, fcc Sr (ferromagnetic in r²SCAN, unlike the real metal; the moments lower that metal by about 8 meV per Sr atom), fcc Ca and fcc Rh.", "Our list of phases has no other structure of this formula, so none was compared."], "caution": "Some of these results are doubtful; see the notes after them.", "structure": {"cell": {"a": 6.121, "c": 5.841}, "sites": [["Ba", "2e", 0, 0.5, 0.5], ["Sr", "1a", 0, 0, 0], ["Ca", "1c", 0.5, 0.5, 0], ["Rh", "1d", 0.5, 0.5, 0.5]], "relaxed_in": "r²SCAN", "before_relaxation": {"source": "a calculated one from the Alexandria database", "space_group": "P4/mmm", "cell": {"a": 6.17, "c": 5.782}, "sites": [["Ba", "2e", 0, 0.5, 0.5], ["Sr", "1a", 0, 0, 0], ["Ca", "1c", 0.5, 0.5, 0], ["Rh", "1d", 0.5, 0.5, 0.5]]}}, "values": {"formation_energy_eV_per_atom": -0.135, "energy_above_hull_meV_per_atom": 83, "cohesive_energy_eV_per_atom": 2.81, "band_gap_eV": 0.0, "states_at_fermi_level_per_eV_per_atom": 0.58, "unenhanced_sommerfeld_coefficient_mJ_per_K2_per_mol_of_atoms": 1.37, "density_g_per_cm3": 3.83, "volume_Å3_per_atom": 43.77, "magnetic_order": "ferromagnetic", "kind_of_order_is_decided_in_this_method": false, "net_moment_μB_per_formula_unit": 0.7, "dimensions_of_bonding": 3, "is_polar": false, "nearest_neighbours_Å": {"Ca–Rh": 2.92, "Ba–Rh": 3.06, "Ba–Sr": 4.23}, "neighbours": {"Ba": "2 Rh at 3.06 Å (180° apart), 4 Sr at 4.23 Å and 4 Ca at 4.23 Å", "Sr": "8 Ba at 4.23 Å and 4 Ca at 4.33 Å [cuboctahedron]", "Ca": "2 Rh at 2.92 Å (180° apart), 8 Ba at 4.23 Å and 4 Sr at 4.33 Å", "Rh": "2 Ca at 2.92 Å and 4 Ba at 3.06 Å"}, "lowest_mixture_of_other_formulas": [{"formula": "Ba4Rh", "space_group": "P3_121", "share_of_atoms": 0.3, "formation_energy_eV_per_atom": -0.199, "structure_is_by_analogy": true}, {"formula": "Ca5Rh2", "space_group": "C2/c", "share_of_atoms": 0.28, "formation_energy_eV_per_atom": -0.333, "structure_is_from": "Alexandria"}, {"formula": "Sr6Rh", "space_group": "Pnma", "share_of_atoms": 0.233, "formation_energy_eV_per_atom": -0.149, "structure_is_from": "Alexandria"}, {"formula": "Ba6Rh", "space_group": "Pnma", "share_of_atoms": 0.187, "formation_energy_eV_per_atom": -0.163, "structure_is_from": "Alexandria"}], "energy_above_that_mixture_meV_per_atom": 83}, "notes_on_the_results": {"notes": ["The magnetic order is undecided, since no order with opposed spins was tried. DFT often gives a metal weak moments that the real one lacks, so this one's may not be real."]}, "run_times": {"relaxation_and_ground_state": ["The learned potential PET-MAD, first guess at the structure, which DFT may not use (5 atoms): 10 s on 4 vCPUs (Intel Xeon).", "r²SCAN single point, 5 runs (5 atoms): from 7 s (150 k-points, light settings) to 34 s (150 k-points, spin-polarised, light settings) on 4 vCPUs (Intel Xeon), summing to 89 s.", "r²SCAN relaxation, 2 runs (5 atoms, spin-polarised): 11 s (180 k-points, 6 steps) and 29 s (384 k-points, 5 steps) on 16 vCPUs.", "r²SCAN single point with band energies (5 atoms, 384 k-points, bands at 123 k-points, spin-polarised): 22 s on 16 vCPUs (Intel Xeon).", "Together these used 23 vCPU-minutes."]}}